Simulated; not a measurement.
{"formula": "Ni3TiSb2(PO4)6", "space_group": "R3", "property": "refractive index and optical absorption", "method": {"name": "r²SCAN+U by independent particles, moved to HSE06's gap, without excitons, local fields, phonons or spin–orbit coupling", "program": "dft", "known_error": "We have no test on magnets, and in our tests on 54 other crystals with direct gaps over 1.2 eV, it missed the refractive index measured below the gap by 3% on average."}, "notes": ["In a magnet one shift for all transitions is crude, and those within an ion's own shell, which colour many such crystals, are missing. If p, d or f levels of Sb form a band edge, spin–orbit coupling mixes them, which can brighten a weak or forbidden transition, though not one that parity forbids, and can shrink the spread between polarisations.", "The onsets share the error of HSE06's gap. In our tests on 44 magnetic insulators of 3d metals, HSE06 missed the measured gap, mostly an edge of absorption, by 0.7 eV on average, and was usually too wide.", "The remaining notes are on the crystal's structure and ground state.", "In our tests on oxides of divalent Mn or Ni, the gap in r²SCAN with a U was mostly too narrow, by up to 1.8 eV.", "r²SCAN+U can choose the wrong magnetic order, or give one to a crystal that really has none."], "values": {"refractive_index_at_long_wavelengths": 1.85, "electronic_permittivity": 3.41, "refractive_index_at_589_nm": 1.91, "refractive_index_at_589_nm_by_polarisation": {"across c": 1.88, "along c": 1.98}, "birefringence_at_long_wavelengths": 0.087, "birefringence_at_589_nm": 0.093, "abbe_number": null, "onset_of_direct_absorption_at_1_per_μm_eV": 2.68, "onset_above_band_gap_eV": 0.21, "onset_of_direct_absorption_at_10_per_μm_eV": 3.96, "direct_absorption_at_589_nm_per_μm": 0, "efficiency_of_an_ideal_solar_cell_0.5_μm_thick_by_direct_absorption_percent": 7.3}, "structure": {"cell": {"a": 8.617, "c": 20.993}, "sites": [["Ni", "3a", 0, 0, 0], ["Ni", "3a", 0, 0, 0.1968], ["Ni", "3a", 0, 0, 0.4968], ["Ti", "3a", 0, 0, 0.7061], ["Sb", "3a", 0, 0, 0.3509], ["Sb", "3a", 0, 0, 0.8633], ["P", "9b", 0.0012, 0.7056, 0.0941], ["P", "9b", 0.044, 0.372, 0.2682], ["O", "9b", -0.0015, 0.7914, 0.1561], ["O", "9b", -0.0047, 0.7931, 0.0341], ["O", "9b", -0.0113, 0.8164, 0.7644], ["O", "9b", 0.0147, 0.1953, 0.6592], ["O", "9b", 0.0313, 0.1835, 0.2823], ["O", "9b", 0.1357, 0.4525, 0.2069], ["O", "9b", 0.1504, 0.4874, 0.597], ["O", "9b", 0.1808, 0.6919, 0.0864]], "relaxed_in": "r²SCAN+U (U = 2.4 eV on Ni and 1.4 eV on Ti)", "starting_structure": "a calculated one from the Materials Project"}, "ground_state": {"method": "r²SCAN+U", "program": "dft", "energy_above_hull_meV_per_atom": 120, "magnetic_order": "ferrimagnetic"}, "notes_on_the_results": {"notes": ["Every transition is moved up by 0.87 eV, which makes the least direct gap 2.57 eV, as in HSE06. The band gap in HSE06 is 2.47 eV, and without phonons nothing is absorbed between the two.", "The transition across r²SCAN+U's least direct gap, at Γ, is forbidden or nearly so: its Kane energy 2|p|²/m is under 0.01 eV. The first transition at that point whose mean Kane energy is 1 eV or more lies 3.00 eV higher.", "Some polarisation reaches 1 per μm at 2.67 eV, and at 2.97 eV all of them do, a spread of 0.30 eV. By axis, it is first reached at 2.67 eV across c and 2.97 eV along c. In between, the strongest absorption falls back to 1.0 per μm, at 2.80 eV.", "Up to 10 eV, the mean ε₂, smoothed by 0.1 eV, has 5 peaks, of which the lowest in energy and the most prominent are 0.90 at 3.2 eV, 2.2 at 5.4 eV, 2.3 at 5.9 eV and 2.0 at 7.6 eV.", "The mean index rises by 0.0779 from 656 to 486 nm, for an Abbe number of 11.7, which doesn't count, since the crystal absorbs at or near those wavelengths.", "Sunlight (AM1.5G) offers 6.6 mA/cm² above the band gap of 2.47 eV, of which a film 500 nm thick on a mirror, with no reflection at its front, absorbs 3.7 by direct transitions. With only the radiative loss of a perfect absorber with that gap, a film's efficiency would be 7.3%."]}, "run_times": {"this_property": ["HSE06 single point with band energies (36 atoms, 16 k-points, bands at 3 k-points, spin-polarised): 2.5 min on 16 vCPUs (Intel Xeon).", "r²SCAN+U single point with independent-particle optics (36 atoms, 108 k-points, 256 bands, k·p interpolation between the k-points, spin-polarised): 3.1 min on 16 vCPUs (Intel Xeon).", "r²SCAN+U single point with independent-particle optics (36 atoms, 108 k-points, 1 k-point for the optics, 70 empty bands, spin-polarised): 2.5 min on 16 vCPUs (Intel Xeon).", "Together these used 2.2 vCPU-hours."]}}